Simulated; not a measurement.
{"formula": "AgCd2GaSe4", "space_group": "I-42m", "property": "point defect", "of": {"defect": "Ag vacancy"}, "method": {"name": "r²SCAN+rVV10 supercell at one k-point, searched from several starting structures in PBEsol, corrected for its size, and set against HSE06's band edges", "program": "VASP 6.6.1, with our DFT code for the band edges and the permittivity, and pydefect 0.10.1 for the correction", "known_error": "This sort of defect wasn't checked systematically, but donors' levels deeper than 0.1 eV were 0.4 eV from measured ones on average, and anion vacancies' 0.6 eV; formation energies were 0.5 eV off for Schottky and Frenkel pairs, nearly all in halides, and a like calculation of neutral oxygen vacancies was 0.8 eV off."}, "notes": ["Charges from +1 to −1 were calculated, in a supercell of 48 atoms whose images lie 11.2 Å apart. There, at one mean-value k-point, away from Γ, VASP relaxed eight defect structures with PBEsol, and then, with r²SCAN+rVV10, the best at each charge that the defect held. A relaxation stops, often at its first step in the second functional, once it is predicted to gain under 4 meV more in the first or 8 meV in the second, and that gain is counted. One that runs out of steps may have up to 50 meV left. The size correction (after Kumagai and Oba) uses a static permittivity of 10.1 to 10.2 by axis.", "The remaining notes are on the crystal's structure and ground state.", "r²SCAN+rVV10 puts Cu's and Ag's filled d levels too high, so such a compound's gap is typically 0.6 to 1.1 eV too narrow, and can close."], "structure": {"cell": {"a": 6.053, "c": 11.533}, "sites": [["Ag", "2a", 0, 0, 0], ["Cd", "4d", 0, 0.5, 0.25], ["Ga", "2b", 0, 0, 0.5], ["Se", "8i", 0.2334, 0.2334, 0.383]], "relaxed_in": "r²SCAN+rVV10", "starting_structure": "a calculated one from the Alexandria database"}, "values": {"host_band_gap_eV": 1.44, "stable_charges": [0, -1], "transition_levels": [{"charges": "0/-1", "above_valence_band_eV": 0.07, "below_conduction_band_eV": 1.38, "kind": "shallow acceptor"}], "formation_energy_with_fermi_level_at_valence_band_top_eV": {"+1": 1.45, "0": 1.04, "-1": 1.1}, "formation_energy_with_fermi_level_in_mid_gap_eV": 0.38, "growth_for_these_energies": {"favours_the_defect": "most", "chemical_potentials_from_elements_at_0_K_eV": {"Ag": -0.2}, "in_equilibrium_with": ["solid CdSe from the Materials Project", "solid AgGaSe₂ from the Materials Project", "solid AgSe₂ (structure by analogy)", "solid CdGa₂Se₄ from the Materials Project"]}, "opposite_growth": {"chemical_potentials_from_elements_at_0_K_eV": {"Ag": 0.0}, "in_equilibrium_with": ["elemental Ag"], "adds_to_formation_energy_eV": 0.2}}, "ground_state": {"method": "r²SCAN+rVV10", "program": "our DFT code", "energy_above_hull_meV_per_atom": 2, "magnetic_order": "none"}, "notes_on_the_results": {"notes": ["Aligned by the mean electrostatic potential, HSE06's valence-band top lies 0.33 eV below r²SCAN+rVV10's, and its conduction-band bottom 0.26 eV above r²SCAN+rVV10's, whose gap is 0.85 eV with the supercell's settings. Unless it is said below, a deep level stays put while those edges move, so its depth changes by that edge's shift.", "The level (0/−1) is shallow: no deeper state of its hole was found by a search that began in PBEsol, and a hydrogen-like model with a calculated band mass of 0.5 free-electron masses binds it by roughly 0.065 eV. No positive state was found to be stable in the gap (though the crossing (+1/−1) lies only 0.17 eV inside the valence band).", "At a charge of −1, its 4 nearest Se (at first 2.65 Å away) move about 0.15 Å inwards.", "At a charge of +1 it or the atoms near it can rearrange, but the best such structure that was found misses being stable by 0.41 eV where it comes nearest: its 4 nearest Se (at first 2.65 Å away) move by 0.2 to 0.6 Å inwards, and two Se have formed a bond of 2.41 Å.", "These energies put the crystal 2 meV per atom above its competing phases of other formulas, which is within the functional's error, so it is taken as level with them, which narrows the chemical potentials' range or fixes them.", "With the Fermi level less than 0.34 eV below the conduction-band bottom its energy is below zero, so it would form until it had pushed the Fermi level back."]}, "run_times": {"this_property": ["Our DFT code, r²SCAN single point, 2 runs (8 atoms): 9 s (75 k-points) and 14 s (200 k-points) on 4 vCPUs (AMD EPYC).", "Our DFT code, r²SCAN single point with band energies, 3 runs (8 atoms, 5×5×5 k-mesh): from 10 s (bands at 3 k-points) to 25 s (bands at 70 k-points) on 4 vCPUs (AMD EPYC), summing to 47 s.", "Our DFT code, HSE06 single point with band energies (8 atoms, 75 k-points, bands at 1 k-point): 47 s on 16 vCPUs (AMD EPYC).", "Our DFT code, r²SCAN DFPT Γ-point phonons, permittivity and Born charges with their ground state (8 atoms, 5×5×5 k-mesh, further k-points of its own for the field's response): 67 s on 16 vCPUs (AMD EPYC).", "pydefect, finite-size charge corrections, 7 runs: 2 to 3 s each on 4 vCPUs (AMD EPYC), summing to 16 s.", "Its runs, timed or not, include those on the perfect crystal, and any on an element, but not those behind its hull of competing phases."]}}